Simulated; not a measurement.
{"formula": "MoCrB3", "space_group": "Cmcm", "property": "magnetic ground state among collinear orders", "method": {"name": "r²SCAN", "program": "dft", "known_error": "On metals of V to Ni other than oxides and halides in our tests, it told rightly whether a magnet has a net moment or is an antiferromagnet in 82 of 96, made strong magnets' net moments 14% too large on average, and gave moments to 13 of 22 that have no magnetic order. Its competing phases and elements may have used any of our builds. Put on one zero, their energies agreed within 0.13 meV per atom in nine of ten, but about one magnetic run in fifty ended in another state."}, "notes": ["The moments are spins alone, and a site's is that within a sphere whose radius is about 0.4 of its atom's shortest bond.", "r²SCAN puts the magnetic metals Cr, Fe and Co too low in energy beside many of their compounds, so one that has been made can seem unstable, most of all where that element is among its competing phases.", "Plain r²SCAN's moments in the antiferromagnetic metals that we tested were about right where the measured ones are large, but 1 to 2 μB too high where those are about 2 μB or less. Plain r²SCAN also gives moments, small or large, to many metals that have no magnetic order."], "caution": "Some of these results are doubtful; see the notes after them.", "values": {"magnetic_order": "antiferromagnetic", "kind_of_order_is_decided_in_this_method": true, "net_moment_μB_per_formula_unit": 0.0, "site_moments_μB": {"Cr": [1.47, -1.47]}, "list_of_orders": [{"order": "the ground state's order (spins opposed in half of the Cr–Cr pairs at 2.78 Å, all at 3.00 Å, none at 3.15 Å and half at 7.58 Å)", "energy_meV_per_magnetic_atom": -52}, {"order": "spins opposed in none of the Cr–Cr pairs at 2.78 Å, none at 3.00 Å, none at 3.15 Å and all at 7.58 Å", "energy_meV_per_magnetic_atom": -5.4}, {"order": "parallel spins", "energy_meV_per_magnetic_atom": 0}, {"order": "spins opposed in half of the Cr–Cr pairs at 2.78 Å, all at 3.00 Å, all at 3.15 Å and half at 7.58 Å", "energy_meV_per_magnetic_atom": 8.9}, {"order": "spins opposed in all of the Cr–Cr pairs at 2.78 Å, none at 3.00 Å, none at 3.15 Å and all at 7.58 Å (1.0 μB on Cr)", "energy_meV_per_magnetic_atom": 61}]}, "structure": {"cell": {"a": 3.159, "b": 18.318, "c": 3}, "sites": [["Mo", "4c", 0, 0.0742, 0.25], ["Cr", "4c", 0, 0.7971, 0.25], ["B", "4c", 0, 0.3759, 0.25], ["B", "4c", 0, 0.4756, 0.25], ["B", "4c", 0, 0.6773, 0.25]], "relaxed_in": "r²SCAN", "starting_structure": "a calculated one from the Alexandria database"}, "ground_state": {"method": "r²SCAN", "program": "dft", "energy_above_hull_meV_per_atom": 63}, "notes_on_the_results": {"notes": ["By their coarse meshes of k-points, the list's energies can be several meV off.", "Spins are opposed in half of the Cr–Cr pairs at 2.78 Å and in all at 3.00 Å. The spins form (001) layers 1.5 Å apart, two up and two down.", "This is the lowest state found from 14 collinear starts. The list's distances and energies, per Cr, are from rougher runs with fewer k-points, on the structure relaxed from parallel spins. With the two compared states relaxed and with the full k-points, this state lies 57 meV per Cr below parallel spins. The list leaves out further states, from +67 up.", "By our own fit to the orders' energies, the couplings compete. So a non-collinear order, which this search leaves out, may be lower."]}}